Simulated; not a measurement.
{"formula": "TlOsTaO6", "space_group": "Cm", "property": "band gap", "method": {"name": "HSE06, without phonons or spin–orbit coupling", "program": "dft", "known_error": "In our one test on a magnet of a 4d or 5d metal HSE06's gap was about 2 eV wider than the measured one, and in 44 magnetic insulators of 3d metals it missed by 0.7 eV on average."}, "notes": ["The least direct gap is taken within one spin.", "HSE06's band edges were sought on its k-mesh, at points where the ground state's bands lie at or near their edges, and where its own levels pointed to a narrower gap. So a place that symmetry doesn't fix is usually taken from those bands, and is only rough.", "Spin–orbit coupling, which is left out, may change this gap.", "Coordinates of k are in the reciprocal axes of the conventional cell.", "The remaining notes are on the crystal's structure and ground state.", "The magnetic orders were compared without spin–orbit coupling, which is strong on Os, and can change which is lowest.", "r²SCAN can choose the wrong magnetic order, or give one to a crystal that really has none."], "caution": "Some of these results are doubtful; see the notes after them.", "values": {"band_gap_eV": 0.86, "gap_type": "between opposite spins", "valence_top_at": "zone-boundary point k = (0.5, 0.5, −0.5)", "conduction_bottom_at": "near k = (0.44, 0, −0.34)", "least_direct_gap_eV": 0.97, "least_direct_gap_at": "near k = (0.34, 0.04, −0.41)", "band_gap_with_spin_orbit_eV": null}, "structure": {"cell": {"a": 12.718, "b": 7.338, "c": 12.578, "beta": 110.6}, "sites": [["Tl", "2a", 0, 0, 0], ["Tl", "2a", 0.1364, 0, 0.3979], ["Tl", "2a", 0.499, 0, 0.5064], ["Tl", "2a", 0.6356, 0, 0.9028], ["Os", "2a", 0.1213, 0, 0.7181], ["Os", "2a", 0.38, 0, 0.9613], ["Os", "2a", 0.6255, 0, 0.2149], ["Os", "2a", 0.8804, 0, 0.4615], ["Ta", "4b", 0.3657, 0.2475, 0.7056], ["Ta", "4b", 0.3724, 0.2558, 0.2106], ["O", "2a", 0.0341, 0, 0.5606], ["O", "2a", 0.2283, 0, 0.8645], ["O", "2a", 0.3575, 0, 0.2424], ["O", "2a", 0.4145, 0, 0.685], ["O", "2a", 0.538, 0, 0.0548], ["O", "2a", 0.7334, 0, 0.3638], ["O", "2a", 0.857, 0, 0.7511], ["O", "2a", 0.9166, 0, 0.1765], ["O", "4b", 0.0416, 0.1833, 0.7501], ["O", "4b", 0.0442, 0.3165, 0.2453], ["O", "4b", 0.2161, 0.1801, 0.6773], ["O", "4b", 0.2211, 0.3208, 0.1756], ["O", "4b", 0.3492, 0.3118, 0.5529], ["O", "4b", 0.3526, 0.1826, 0.0513], ["O", "4b", 0.4197, 0.1804, 0.8731], ["O", "4b", 0.424, 0.3144, 0.3724]], "relaxed_in": "r²SCAN", "starting_structure": "a calculated one from the Alexandria database"}, "ground_state": {"method": "r²SCAN", "program": "dft", "energy_above_hull_meV_per_atom": 37, "band_gap_eV": 0.2, "band_gap_with_spin_orbit_eV": 0.14, "magnetic_order": "ferrimagnetic"}, "notes_on_the_results": {"notes": ["The valence top is in the spin of the positive moments, and the conduction bottom in the other.", "HSE06 can hold up moments and open a false gap in a compound of a 4d or 5d metal that is really a metal, as many ruthenates and molybdates are.", "HSE06 with spin–orbit coupling isn't set up here for magnets. The change that the coupling makes in r²SCAN would leave a gap of 0.81 eV, but what it does to this partly filled shell there needn't hold in HSE06.", "The remaining notes are on the crystal's structure and ground state.", "The crystal's relaxation began in space group Imma with 18 atoms in the primitive cell, and didn't keep that symmetry.", "Against the structure on which the magnetic orders were first compared, the lowest one's relaxation strains the crystal by up to 1.3% and shifts atoms by up to 0.87 Å.", "The ground state's band edges weren't searched for again with spin–orbit coupling, so its gap with that may be too wide."]}, "run_times": {"this_property": ["HSE06 single point with band energies, 6 runs (36 atoms, 15 k-points, spin-polarised): from 2.7 min (bands at 5 k-points) to 8.8 min (bands at 15 k-points) on 32 vCPUs (Intel Xeon), summing to 28 min.", "PBEsol+U single point, 7 runs (36 atoms, 4 k-points, spin-polarised): 25 to 45 s each on 4 vCPUs (Intel Xeon), summing to 4.2 min.", "PBEsol+U search for the lowest filling of the orbitals (36 atoms, 4 k-points, spin-polarised, light settings): 6.2 min on 4 vCPUs (Intel Xeon).", "Together these used 15 vCPU-hours."]}}